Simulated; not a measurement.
{"formula": "Ni12ZnSi3", "space_group": "P4/mmm", "property": "magnetic ground state among collinear orders", "method": {"name": "r²SCAN", "program": "dft", "known_error": "On metals of V to Ni other than oxides and halides in our tests, it told rightly whether a magnet has a net moment or is an antiferromagnet in 82 of 96, made strong magnets' net moments 14% too large on average, and gave moments to 13 of 22 that have no magnetic order. Its competing phases and elements may have used any of our builds. Put on one zero, their energies agreed within 0.13 meV per atom in nine of ten, but about one magnetic run in fifty ended in another state."}, "notes": ["The moments are spins alone, and a site's is that within a sphere whose radius is about 0.4 of its atom's shortest bond.", "A label such as Ni1 counts that element's sites, in the structure's order.", "Moments that are too large can reverse the polarisation's sign, as they do in iron.", "In our tests r²SCAN made most magnetic metals' net moments too large, a few by over half. A weak moment can be several times too large, and even a large one may not be real."], "caution": "Some of these results are doubtful; see the notes after them.", "structure": {"cell": {"a": 3.481, "c": 13.94}, "sites": [["Ni", "1a", 0, 0, 0], ["Ni", "1b", 0, 0, 0.5], ["Ni", "2g", 0, 0, 0.2539], ["Ni", "4i", 0, 0.5, 0.1302], ["Ni", "4i", 0, 0.5, 0.3762], ["Zn", "1c", 0.5, 0.5, 0], ["Si", "1d", 0.5, 0.5, 0.5], ["Si", "2h", 0.5, 0.5, 0.2498]], "relaxed_in": "r²SCAN", "starting_structure": "a calculated one from the Alexandria database"}, "values": {"magnetic_order": "ferromagnetic", "kind_of_order_is_decided_in_this_method": false, "net_moment_μB_per_formula_unit": 2.46, "magnetisation_T": 0.17, "site_moments_μB": {"Ni1": 0.49, "Ni2": 0.11, "Ni3": 0.22, "Ni4": 0.34, "Ni5": 0.14}, "spin_polarisation_at_fermi_level_percent": -67, "list_of_orders": [{"order": "parallel spins", "energy_meV_per_magnetic_atom": 0}, {"order": "spins opposed in all of the Ni3–Ni3 pairs at 6.86 Å", "energy_meV_per_magnetic_atom": 1.6}, {"order": "no moments", "energy_meV_per_magnetic_atom": 31}]}, "ground_state": {"method": "r²SCAN", "program": "dft", "energy_above_hull_meV_per_atom": 7}, "notes_on_the_results": {"notes": ["By their coarse meshes of k-points, the list's energies can be several meV off.", "The polarisation is averaged over about 0.1 eV, and is negative since it favours the minority spin.", "The magnetic order is undecided, since the lowest states are too close to rank with confidence. One of them has opposed spins and no net moment, and the values are for another.", "This is the lowest state found from 43 collinear starts. The list's distances and energies, per magnetic atom, are from rougher runs with fewer k-points, on the structure relaxed from parallel spins. With the full k-points, and relaxed only where that promised a gain, the best other state lies 1.8 meV per magnetic atom higher. The atoms that count as magnetic here are 5/12 of the Ni."]}}